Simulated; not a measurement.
{"formula": "NbVPd2", "space_group": "P4/mmm", "property": "magnetic ground state among collinear orders", "method": {"name": "r²SCAN", "program": "dft", "known_error": "On metals of V to Ni other than oxides and halides in our tests, it told rightly whether a magnet has a net moment or is an antiferromagnet in 82 of 96, made strong magnets' net moments 14% too large on average, and gave moments to 13 of 22 that have no magnetic order. Its competing phases and elements may have used any of our builds. Put on one zero, their energies agreed within 0.13 meV per atom in nine of ten, but about one magnetic run in fifty ended in another state."}, "notes": ["The moments are spins alone, and a site's is that within a sphere whose radius is about 0.4 of its atom's shortest bond.", "Plain r²SCAN's moments in the antiferromagnetic metals that we tested were about right where the measured ones are large, but 1 to 2 μB too high where those are about 2 μB or less. Plain r²SCAN also gives moments, small or large, to many metals that have no magnetic order."], "caution": "Some of these results are doubtful; see the notes after them.", "structure": {"cell": {"a": 3.884, "c": 4.022}, "sites": [["Nb", "1a", 0, 0, 0], ["V", "1c", 0.5, 0.5, 0], ["Pd", "2e", 0, 0.5, 0.5]], "relaxed_in": "r²SCAN", "starting_structure": "a calculated one from the Alexandria database"}, "values": {"magnetic_order": "antiferromagnetic", "kind_of_order_is_decided_in_this_method": true, "net_moment_μB_per_formula_unit": 0.0, "site_moments_μB": {"V": [1.43, -1.43]}, "list_of_orders": [{"order": "spins opposed in half of the V–V pairs at 3.86 Å and none at 4.04 Å", "energy_meV_per_magnetic_atom": -9.3}, {"order": "the ground state's order (spins opposed in all of the V–V pairs at 3.86 Å and all at 4.04 Å)", "energy_meV_per_magnetic_atom": -8.9}, {"order": "spins opposed in half of the V–V pairs at 3.86 Å and all at 4.04 Å (1.1 μB on V)", "energy_meV_per_magnetic_atom": -0.9}, {"order": "parallel spins (0.2 μB on Nb and 0.4 μB on V)", "energy_meV_per_magnetic_atom": 0}]}, "ground_state": {"method": "r²SCAN", "program": "dft", "energy_above_hull_meV_per_atom": 96}, "notes_on_the_results": {"notes": ["By their coarse meshes of k-points, the list's energies can be several meV off.", "Spins are opposed in all of the V–V pairs at 3.88 Å and in all at 4.02 Å. The spins form alternating (111) layers, 2.3 Å apart.", "This is the lowest state found from 12 collinear starts. The list's distances and energies, per V, are from rougher runs with fewer k-points, on the structure relaxed from parallel spins. With the two compared states relaxed and with the full k-points, this state lies 9.5 meV per V below parallel spins. The order that is lowest in the list has no final run to set against this one, so the pattern of the opposed spins is in doubt. The list leaves out further states, from −0.9 up."]}}